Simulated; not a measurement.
{"formula": "V12RhGe3", "space_group": "Pmmm", "property": "Bader charges", "method": {"name": "r²SCAN, with Bader's analysis of the density", "program": "our DFT code", "known_error": "In our tests on over 100 crystals, our DFT code's and VASP's mean charges of an element differed by 0.01 e in the median, and by about 0.3 e at most, in perchlorates, where our DFT code's match a calculation with all the electrons."}, "notes": ["Sites are numbered by element in the order of the structure's list, and are given only where an element's atoms differ by 0.05 e or more.", "A Bader charge is not an oxidation state: in a salt it's usually smaller, and in an alloy it also counts how the atoms share the space.", "Our own script averages the atoms' charges, and gives any maximum of the density on a bond between two like atoms of a non-metal or metalloid to those atoms.", "Electrons between the atoms, as in an electride, count as an atom's unless the density has a maximum there."], "values": {"mean_charges_e": {"V": 0.51, "Rh": -1.98, "Ge": -1.4}, "charges_of_unlike_sites_e": {"V1": 0.55, "V2": 0.49, "V3": 0.56, "V4": 0.46, "V5": 0.51}, "mean_basin_volumes_Å3": {"V": 11.5, "Rh": 20.0, "Ge": 18.2}}, "structure": {"cell": {"a": 4.732, "b": 4.733, "c": 9.486}, "sites": [["V", "2m", 0, 0.2512, 0], ["V", "2n", 0, 0.2463, 0.5], ["V", "2s", 0.5, 0, 0.1186], ["V", "2s", 0.5, 0, 0.3694], ["V", "4x", 0.2504, 0.5, 0.2504], ["Rh", "1f", 0.5, 0.5, 0], ["Ge", "1h", 0.5, 0.5, 0.5], ["Ge", "2q", 0, 0, 0.2514]], "relaxed_in": "r²SCAN", "starting_structure": "a calculated one from the Alexandria database"}, "ground_state": {"method": "r²SCAN", "program": "our DFT code", "energy_above_hull_meV_per_atom": 5, "magnetic_order": "none"}, "run_times": {"this_property": ["Our DFT code, r²SCAN single point with Bader charges (16 atoms, 448 k-points): 20 s on 16 vCPUs (AMD EPYC)."]}}